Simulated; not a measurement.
{"formula": "Li2Ba2CeS5", "space_group": "C2/m", "property": "electric field gradients and quadrupole couplings", "method": {"name": "r²SCAN", "program": "dft", "known_error": "In our tests on 74 crystals, 83 quadrupole couplings of various elements lay typically 10% from the measured ones, and within 25% four times in five, though small ones can be far off."}, "notes": ["The gradients are for atoms at rest. Vzz is the tensor's principal value of largest size. A coupling is the size of eQVzz/h, for the isotope's tabulated quadrupole moment Q (Stone, IAEA, INDC(NDS)-0833, 2021). A site's number counts its element's sites in the structure's order.", "Spin–orbit coupling is left out, which can move the gradients at and beside Ce. In our tests it moved some heavy elements' by next to nothing, and Bi's in Bi₂Se₃ by over half.", "The remaining notes are on the crystal's structure and ground state.", "r²SCAN leaves the 4f electron of trivalent Ce at the Fermi level, which can make an insulator a metal. A partly filled 4f shell has several states in r²SCAN, and a calculation can end in one that is up to 0.1 eV per atom above the lowest.", "The gap in r²SCAN is typically 20 to 30% too narrow, by our tests."], "caution": "Some of these results are doubtful; see the notes after them.", "structure": {"cell": {"a": 13.707, "b": 4.205, "c": 9.71, "beta": 118.17}, "sites": [["Li", "4i", 0.4293, 0, 0.6763], ["Ba", "4i", 0.172, 0, 0.7133], ["Ce", "2a", 0, 0, 0], ["S", "2d", 0, 0.5, 0.5], ["S", "4i", 0.1542, 0, 0.2997], ["S", "4i", 0.3943, 0, 0.065]], "relaxed_in": "r²SCAN", "starting_structure": "a guess, made by putting other elements into another crystal's structure, and relaxing or resizing it with learned potentials"}, "values": {"sites": {"Li": {"Vzz_1e21_V_per_m2": 0.097, "asymmetry": 0.61, "Vzz_axis": "towards a neighbouring S", "isotope": "7Li", "quadrupole_coupling_size_MHz": 0.093, "highest_NQR_line_MHz": 0.05}, "Ba": {"Vzz_1e21_V_per_m2": 7.6, "asymmetry": 0.48, "isotope": "137Ba", "quadrupole_coupling_size_MHz": 43.3, "highest_NQR_line_MHz": 22.5}, "Ce": {"Vzz_1e21_V_per_m2": 10.7, "asymmetry": 0.92}, "S1": {"Vzz_1e21_V_per_m2": 1.08, "asymmetry": 0.64, "isotope": "33S", "quadrupole_coupling_size_MHz": 1.81, "highest_NQR_line_MHz": 0.965}, "S2": {"Vzz_1e21_V_per_m2": 0.5, "asymmetry": 0.41, "isotope": "33S", "quadrupole_coupling_size_MHz": 0.833, "highest_NQR_line_MHz": 0.428}, "S3": {"Vzz_1e21_V_per_m2": -0.84, "asymmetry": 0.12, "isotope": "33S", "quadrupole_coupling_size_MHz": 1.41, "highest_NQR_line_MHz": 0.705}}}, "ground_state": {"method": "r²SCAN", "program": "dft", "energy_above_hull_meV_per_atom": 0, "magnetic_order": "none"}, "notes_on_the_results": {"notes": ["Where the asymmetry is near 1, Vzz's sign and axis say little.", "The remaining notes are on the crystal's structure and ground state.", "Its Ce comes out tetravalent, with no moment, which is doubtful in a compound without N, O, F or Cl: in our tests Ce was trivalent in all 30 such compounds that had a gap and a measured structure, though most of their formulas ask for that. So the real crystal, if it exists, may have moments on Ce, and then a narrower gap or none, whatever the method's usual error."]}, "run_times": {"this_property": ["r²SCAN single point with electric field gradients (10 atoms, 144 k-points): 24 s on 4 vCPUs (Intel Xeon)."]}}